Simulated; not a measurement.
{"formula": "Na3ErY2S6", "space_group": "C2/m", "property": "relaxed structure and formation energy", "method": {"name": "r²SCAN", "program": "our DFT code", "known_error": "On compounds of trivalent lanthanides with 4f in the core in our tests, it missed measured volumes by 1.5% and five formation enthalpies by 0.1 eV per atom on average. Its competing phases and elements may have used any of our builds. Put on one zero, their energies agreed within 0.13 meV per atom in nine of ten, but about one magnetic run in fifty ended in another state."}, "notes": ["A learned potential took the relaxation's first steps, and DFT finished it. No distortion of lower symmetry was looked for, except any that an order of spins or orbitals brings, so the crystal may be unstable against one.", "The hull is built from a list of measured and predicted phases of these elements, in the same method. Most of those were relaxed by a learned potential and then loosely by DFT, which in a few left the potential's cell as it was.", "A label such as Na1 counts that element's sites, in the structure's order.", "The formation energy is relative to bcc Na, hcp Er (taken without spin, though weak 5d moments would lower that metal by about 20 meV per atom in r²SCAN with 4f frozen), hcp Y (ferromagnetic in r²SCAN, unlike the real metal; the moments lower that metal by about 40 meV per Y atom) and orthorhombic S₈.", "Our list of phases has no other structure of this formula, so none was compared.", "Er is calculated as trivalent, with its 4f electrons held in the core, so their moment and levels are left out. Its PAW file is pslibrary's, regenerated with an added f projector that was set by agreement with VASP.", "Holding 4f in the core leaves false steps in formation energy from one lanthanide to the next. The energy above the hull mostly cancels these steps. A frozen 4f shell overstates the lanthanides' contraction. In our r²SCAN tests against measured cells, insulators' volumes were typically 2% too large with Pr or Nd and 1 to 2% too small with Dy to Tm, against 0.5% too large with Y, La or Lu.", "The gap in r²SCAN is usually too narrow, but the 4f levels that are left out, above all Pr's and Tb's, can really lie inside a wide gap, and make the real one narrower still."], "structure": {"cell": {"a": 6.86, "b": 11.884, "c": 6.998, "beta": 109.08}, "sites": [["Na", "2a", 0, 0, 0], ["Na", "4g", 0, 0.3333, 0], ["Er", "2d", 0, 0.5, 0.5], ["Y", "4h", 0, 0.1666, 0.5], ["S", "4i", 0.2452, 0, 0.7277], ["S", "8j", 0.2413, 0.3346, 0.7278]], "relaxed_in": "r²SCAN", "before_relaxation": {"source": "a calculated one from the Alexandria database", "space_group": "C2/m", "cell": {"a": 6.886, "b": 11.927, "c": 7.067, "beta": 108.95}, "sites": [["Na", "2a", 0, 0, 0], ["Na", "4g", 0, 0.3332, 0], ["Er", "2d", 0, 0.5, 0.5], ["Y", "4h", 0, 0.1666, 0.5], ["S", "4i", 0.2446, 0, 0.7262], ["S", "8j", 0.2409, 0.3346, 0.7265]]}}, "values": {"formation_energy_eV_per_atom": -2.148, "energy_above_hull_meV_per_atom": 0, "band_gap_eV": 2.71, "gap_is_direct": false, "least_direct_gap_eV": 3.06, "density_g_per_cm3": 3.74, "volume_Å3_per_atom": 22.47, "magnetic_order_without_4f_moments": "none", "dimensions_of_bonding": 3, "is_polar": false, "nearest_neighbours_Å": {"Er–S": 2.72, "Y–S": 2.75, "Na–S": 2.9}, "neighbours": {"Na1": "6 S (4 at 2.90 and 2 at 2.93 Å) [NaS₆ octahedron, angles 85 to 95°]", "Na2": "6 S (4 at 2.90 and 2 at 2.92 Å) [NaS₆ octahedron, angles 85 to 94°]", "Er": "6 S at 2.72 Å [ErS₆ octahedron]", "Y": "6 S at 2.75 Å [YS₆ octahedron, angles 87 to 93°]", "S1": "1 Er at 2.72 Å, 2 Y at 2.75 Å and 3 Na (2 at 2.90 and 1 at 2.93 Å)", "S2": "1 Er at 2.72 Å, 2 Y at 2.75 Å and 3 Na (2 at 2.90 and 1 at 2.92 Å)"}, "shortest_distances_of_other_pairs_Å": {"Y–Y": 3.96, "Na–Na": 3.96, "Er–Y": 3.96}, "lowest_mixture_of_other_formulas": [{"formula": "NaYS2", "space_group": "R-3m", "share_of_atoms": 0.667, "formation_energy_eV_per_atom": -2.146, "structure_is_from": "the Materials Project"}, {"formula": "NaErS2", "space_group": "R-3m", "share_of_atoms": 0.333, "formation_energy_eV_per_atom": -2.153, "structure_is_from": "the Materials Project"}], "energy_above_that_mixture_meV_per_atom": 0}, "notes_on_the_results": {"notes": ["Through its 6 S, each Na shares edges with 6 Na, 2 Er and 4 Y, and corners with 2 Er and 4 Y. Through its 6 S, Er shares edges with 6 Na and 6 Y, and corners with 6 Na. Through its 6 S, Y shares edges with 6 Na, 3 Er and 3 Y, and corners with 6 Na.", "No moments survive from a start with parallel spins.", "The band gap is indirect, from Γ to the zone-boundary point k = (0.5, 0.5, −0.5). The least direct gap lies at a point near k = (0, 0.86, 0.01). Here k is in the reciprocal axes of the conventional cell."]}, "run_times": {"relaxation_and_ground_state": ["The learned potential PET-OMat, first guess at the structure, which DFT may not use (12 atoms): 11 s on 4 vCPUs (AMD EPYC).", "Our DFT code, r²SCAN single point, 2 runs (12 atoms): 14 s (32 k-points, spin-polarised) and 22 s (160 k-points) on 4 vCPUs (Intel Xeon).", "Our DFT code, r²SCAN relaxation (12 atoms, 32 k-points, 5 steps): 27 s on 4 vCPUs (Intel Xeon).", "Our DFT code, r²SCAN single point with band energies, 2 runs (12 atoms, 36 k-points): 9 s (bands at 92 k-points) and 11 s (bands at 62 k-points) on 16 vCPUs (Intel Xeon).", "Our DFT code, r²SCAN single point with band energies (12 atoms, 36 k-points, bands at 30 k-points): 25 s on 4 vCPUs (Intel Xeon).", "Together these used 12 vCPU-minutes."]}}